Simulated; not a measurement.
{"formula": "Ca2LaAu3", "space_group": "Cmmm", "property": "optical response and colour of a metal", "method": {"name": "r²SCAN", "program": "dft", "known_error": "In our tests on 21 metals, its reflectance near 633 nm missed the measured one by 4 percentage points in the median, but by 19 to 28 in copper, TiN and AuAl₂, and in an earlier test by 38 in VN."}, "notes": ["The spectrum is that of independent particles, without local fields or spin–orbit coupling. The free electrons' damping isn't calculated, but taken as 0.1 eV. The transitions between bands are smeared by 0.1 eV, and their lifetimes, which would smooth peaks and dips, are left out.", "A reflectance is a flat surface's at normal incidence, and the colour is that of its mirror reflection in daylight. They and ε are means over polarisations. The film is free-standing and has that mean ε, and the sunlight is AM1.5G. The sphere is far smaller than the wavelength, and a value for a range is a mean over photon energy. The dip is the lowest clear local minimum from 390 to 750 nm, and its place is only rough.", "r²SCAN puts the filled d bands of Au too high, so any transitions from them begin too low, in a true metal by some tenths of an eV. r²SCAN misplaces the f levels of La, so the transitions from or to them are unreliable.", "The lowest plasmon is taken as the first energy at which ε₁ rises through zero with an ε₂ under 2, or under 5 if that zero is sharp. The strongest peak of energy loss can lie far higher."], "values": {"unscreened_plasma_energy_of_free_electrons_eV": 4.96, "least_unscreened_plasma_energy_over_polarisations_eV": 4.16, "polarisation_of_plasmon_and_onset": "along c", "lowest_plasmon_eV": 2.72, "interband_onset_eV": null, "width_of_clear_window_above_plasmon_eV": 0.0, "reflectance_percent": {"450 nm": 21, "550 nm": 66, "633 nm": 66, "650 nm": 66}, "permittivity_at_633_nm": {"ε1": -8.2, "ε2": 7.9}, "dip_in_reflectance": {"wavelength_nm": 440, "reflectance_percent": 20}, "interband_ε2": {"0.5 eV": 85, "0.75 eV": 33, "1 eV": 20, "1.25 eV": 12, "1.5 eV": 9.8, "2 eV": 7.3, "3 eV": 5.4, "5 eV": 6.2}, "plasmonic_quality_−ε1/ε2_at_633_nm": 1.0, "colour_CIELAB": {"L*": 83, "a*": -11, "b*": 40, "C*": 42}, "sunlight_absorbed_by_an_opaque_piece_percent": 33, "daylight_through_a_10_nm_film_percent": 55, "width_of_hyperbolic_range_eV": 0.0, "absorption_of_a_small_sphere_in_water_um2_per_um3": {"400 to 700 nm": 39, "700 to 1350 nm": 5.5}, "mean_interband_ε2_from_800_to_2500_nm": 26}, "structure": {"cell": {"a": 5.185, "b": 15.549, "c": 3.665}, "sites": [["Ca", "4i", 0, 0.3298, 0], ["La", "2a", 0, 0, 0], ["Au", "2c", 0.5, 0, 0.5], ["Au", "4j", 0, 0.1661, 0.5]], "relaxed_in": "r²SCAN", "starting_structure": "a calculated one from the Alexandria database"}, "ground_state": {"method": "r²SCAN", "program": "dft", "energy_above_hull_meV_per_atom": 36, "magnetic_order": "none"}, "notes_on_the_results": {"notes": ["The free electrons' plasma energy is 4.96 eV (5.2 along a, 4.2 along b and 5.4 along c). The plasmon is given for light polarised along c, where the crystal conducts best. With the transitions between bands, the lowest plasmon lies at 2.72 eV, where that polarisation's ε₁ rises through zero and ε₂, with the free electrons' part, is 3.1. With such a loss a zero counts only if its width is under a fifth of its energy, and this one's width is 0.42 eV. By axis, the lowest plasmons are: none under 8 eV (a zero at 2.69 eV is too damped) along a, 2.71 eV along b and 2.72 eV along c.", "Up to 8 eV, the mean ε₂ of the transitions between bands has a local peak of 6.5 at 3.3 eV. For light polarised along c, the ε₂ of the transitions between bands is already over 1 at 0.3 eV, the lowest energy that is looked at, so no onset is given. It is over 1 at the plasmon, so no clear window, in which it would stay under 1, opens there.", "At 633 nm, depending on the polarisation, it reflects 63% along a, 68% along b and 67% along c, a contrast of 5 points.", "Between 0.5 and 5 eV, a small sphere of it in water absorbs with its most prominent peak at 2.49 eV, where its cross-section for each volume is 84 μm² per μm³ and ε is −3.2 + 2.5i for the polarisation that absorbs most. The sphere's plasmon needs ε₁ near −3.5 and a small ε₂.", "From 6.06 eV to 6.40 eV, ε₁ is negative for one polarisation and positive for another, and that is the widest of several such stretches. But to count as hyperbolic it has to be larger in size than ε₂ in both, and no such range is 0.05 eV wide. Within that stretch it comes nearest at 6.30 eV, where ε is −0.27 + 5.2i along a, 0.27 + 5.2i along b and −0.27 + 5.3i along c."]}, "run_times": {"this_property": ["r²SCAN single point with independent-particle optics (6 atoms, 384 k-points, 192-point k-mesh for the optics, 111 bands, k·p interpolation between the k-points): 65 s on 4 vCPUs (AMD EPYC)."]}}